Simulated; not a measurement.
{"formula": "AuGaO2", "space_group": "R-3m", "property": "band gap under pressure", "method": {"name": "r²SCAN, from cells of slightly less and more volume with the shape and atoms relaxed, at 0 K", "program": "dft", "known_error": "In our tests of r²SCAN on nine mostly stiff crystals without moments, the gap's dE/d ln V was on average 1.0 eV from the measured one and its dE/dP 7 meV per GPa, though a soft crystal's error per GPa can be many times that."}, "notes": ["The slopes leave out spin–orbit coupling, which can change them."], "caution": "The crystal's structure or ground state is in some doubt; see the notes after the results.", "values": {"gap_slope_with_pressure_meV_per_GPa": 11.3, "gap_slope_with_log_volume_eV": -1.96, "least_direct_gap_slope_with_log_volume_eV": -4.55, "hydrostatic_bulk_modulus_GPa": 173}, "structure": {"cell": {"a": 3.003, "c": 18.48}, "sites": [["Au", "3a", 0, 0, 0], ["Ga", "3b", 0, 0, 0.5], ["O", "6c", 0, 0, 0.1132]], "relaxed_in": "r²SCAN", "starting_structure": "a calculated one from the Open Quantum Materials Database"}, "ground_state": {"method": "r²SCAN", "program": "dft", "energy_above_hull_meV_per_atom": 3, "band_gap_eV": 0.24, "band_gap_with_spin_orbit_eV": 0.19, "magnetic_order": "none"}, "notes_on_the_results": {"notes": ["With 1% less and more volume (steps of 0.01 in ln V), and the shape and atoms relaxed, the pressure changes by +1.77 and −1.69 GPa, which is a bulk modulus of 173 GPa. Each 1% of volume changes a by 0.41% and c by 0.17%.", "The r²SCAN gap changes by +19 meV when squeezed and by −20 meV when stretched, so dE/d ln V is −1.96 eV and dE/dP is 11.3 meV per GPa.", "The least direct gap changes by +45 meV when squeezed and by −46 meV when stretched, so its dE/d ln V is −4.55 eV and its dE/dP is 26.3 meV per GPa.", "The remaining notes are on the crystal's structure and ground state.", "In r²SCAN, a gap as narrow as this crystal's is often half the real one, or less."]}, "run_times": {"this_property": ["r²SCAN relaxation in a fixed cell, 5 runs (4 atoms, 800 k-points): from 5 s (1 step) to 9 s (3 steps) on 4 vCPUs (AMD EPYC), summing to 34 s.", "r²SCAN single point with band energies, 3 runs (4 atoms, bands at 267 k-points): from 9 s (400 k-points) to 11 s (512 k-points) on 4 vCPUs (AMD EPYC), summing to 30 s.", "Together these used 4.3 vCPU-minutes."]}}